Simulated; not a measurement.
{"formula": "Sb3Br2F16", "space_group": "C2/c", "property": "Mössbauer parameters", "of": {"nucleus": "121Sb"}, "method": {"name": "r²SCAN+rVV10", "program": "dft", "known_error": "In our tests its isomer shifts missed 16 measured ones by 0.5 mm/s on average, and its quadrupole couplings missed 83 measured ones of various elements, three of them Sb's, by 10% in the median."}, "notes": ["The parameters are for atoms at rest. Velocities are for the γ ray of 37.13 keV. The coupling is eQVzz, for the ground level's tabulated quadrupole moment Q of −543 mb (Stone, IAEA, INDC(NDS)-0833, 2021). A site's number counts its element's sites in the structure's order.", "The hyperfine field rests on the calculated magnetic order, leaves out its orbital and dipolar parts, and isn't given as a value. At Sb in Pd₂MnSb it was 15% too large (Phys. Rev. C 13, OSTI 7362589).", "The isomer shift is against InSb, from the density at the nucleus by a straight line that is fitted to the measured shifts of 16 sites. In our tests that line put InSb itself at +0.47 mm/s, and not at zero. How well it ranks similar crystals hasn't been tested.", "Spin–orbit coupling is left out, which can move the gradients at and beside Sb. In our tests it moved some heavy elements' by next to nothing, and Bi's in Bi₂Se₃ by over half.", "The gradients are those of the magnetic state, whose order, uneven filling of the orbitals or slight distortion can give a site a gradient or an asymmetry that the structure's symmetry forbids.", "The remaining notes are on the crystal's structure and ground state.", "r²SCAN+rVV10 can choose the wrong magnetic order, or give one to a crystal that really has none."], "caution": "The crystal's structure or ground state is in some doubt; see the notes after the results.", "values": {"sites": {"Sb1": {"isomer_shift_mm_per_s": 9.35, "quadrupole_coupling_mm_per_s": -11.89, "Vzz_1e21_V_per_m2": 27.1, "asymmetry": 0.05, "Vzz_axis": "towards a neighbouring F", "contact_hyperfine_field_T": null}, "Sb2": {"isomer_shift_mm_per_s": 9.5, "quadrupole_coupling_mm_per_s": -5.72, "Vzz_1e21_V_per_m2": 13.0, "asymmetry": 0.29, "Vzz_axis": "towards a neighbouring F", "contact_hyperfine_field_T": null}}, "mean_isomer_shift_mm_per_s": 9.45}, "structure": {"cell": {"a": 12.472, "b": 7.549, "c": 14.276, "beta": 92.04}, "sites": [["Sb", "4c", 0.25, 0.25, 0], ["Sb", "8f", 0.1208, 0.3544, 0.6245], ["Br", "8f", 0.0666, 0.1643, 0.303], ["F", "8f", -0.0118, 0.4654, 0.6405], ["F", "8f", 0.0627, 0.2311, 0.5215], ["F", "8f", 0.1013, 0.1774, 0.7128], ["F", "8f", 0.1496, 0.148, 0.9166], ["F", "8f", 0.1473, 0.4458, 0.0254], ["F", "8f", 0.1852, 0.4837, 0.2086], ["F", "8f", 0.1941, 0.119, 0.0974], ["F", "8f", 0.2407, 0.224, 0.4052]], "relaxed_in": "r²SCAN+rVV10", "starting_structure": "a measured one from the Crystallography Open Database"}, "ground_state": {"method": "r²SCAN+rVV10", "program": "dft", "energy_above_hull_meV_per_atom": 2, "magnetic_order": "ferromagnetic", "kind_of_order_is_decided_in_this_method": false}, "notes_on_the_results": {"notes": ["At Sb1 the calculation gives a contact hyperfine field of +1.2 T, counted as positive along the crystal's net spin moment.", "At Sb2 the calculation gives a contact hyperfine field of −0.3 T, counted as positive along the crystal's net spin moment.", "By Löwdin's projections, Sb1's valence shell holds 0.89 s and 1.44 p electrons, of which the p orbital along the axis of Vzz holds 0.48 electrons, and the two across it 0.48 each on average; Sb2's valence shell holds 0.88 s and 1.45 p electrons, of which the p orbital along the axis of Vzz holds 0.48 electrons, and the two across it 0.48 each on average. These counts move charge from anions to cations, so they compare only between sites with like neighbours, and to about 0.03 electron. In our tests an imbalance of under 0.2 electron followed the gradient poorly. In a few test crystals an s electron was worth about −19 mm/s of shift, and a p electron +1.", "The remaining notes are on the crystal's structure and ground state.", "The crystal's relaxation moved far from the starting structure.", "Its volume ends 10% smaller and its cell's a ends 8% shorter than in the measured structure from which it began. The calculation leaves out thermal and zero-point expansion.", "The magnetic order is undecided, since the lowest states are too close to rank with confidence.", "In r²SCAN+rVV10, a gap as narrow as this crystal's is often half the real one, or less."]}, "run_times": {"this_property": ["r²SCAN+rVV10 single point with electric field gradients (42 atoms, 60 k-points, spin-polarised): 94 s on 16 vCPUs (Intel Xeon).", "r²SCAN+rVV10 single point (42 atoms, 60 k-points, spin-polarised): 2.0 min on 16 vCPUs (Intel Xeon).", "Together these used 57 vCPU-minutes."]}}